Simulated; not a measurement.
{"material": "amorphous Al₄₅Si₃₅Ti₁₃Ba₇ oxide", "nominal_atomic_percent": {"Al": 16.64, "Ba": 2.59, "O": 63.03, "Si": 12.94, "Ti": 4.81}, "how_its_cells_were_made": "The learned potential PET-MAD-S 1.6 cooled 6 melts of about 100 atoms (starting temperature 3700 to 4400 K) at 82 to 97 K/ps, with its pressure corrected to DFT's, to 45% of their starting temperature, and then to 300 K in a few ps. VASP, in r²SCAN+rVV10 without spin, then relaxed each glass's atoms and volume at 0 K. Springs kept the hot anions from pairing. So fast a quench leaves more disorder than a real glass has, and the composition may really crystallise or unmix.", "cell": "Number 3 of 6. One cell's values scatter about the glass's.", "atoms_in_the_cell": {"Al": 16, "Ba": 3, "O": 63, "Si": 13, "Ti": 5}, "structure": {"method": "A learned potential's quench, last relaxed in r²SCAN+rVV10 by our DFT code.", "cubic_cell_side_angstrom": 11.165, "positions_angstrom": {"Al": [[5.9, 1.3, 5.11], [1.48, 10.11, 2.88], [6.1, 3.09, 7.73], [7.54, 9.59, 5.33], [1.55, 7.61, 0.81], [6.85, 7.9, 7.93], [9.83, 3.59, 3.47], [1.55, 4.56, 2.64], [9.29, 6.39, 5.0], [8.46, 1.38, 8.32], [6.32, 3.81, 2.38], [8.53, 4.7, 1.16], [3.81, 9.9, 1.26], [8.29, 4.51, 9.23], [7.08, 9.87, 2.35], [2.56, 10.62, 8.04]], "Ba": [[1.08, 1.58, 5.1], [9.31, 9.04, 10.35], [5.87, 0.92, 10.64]], "O": [[4.01, 5.88, 5.69], [1.8, 1.07, 7.95], [9.13, 4.63, 4.77], [11.0, 8.07, 0.84], [4.3, 10.83, 8.45], [1.58, 0.99, 10.79], [2.83, 10.56, 3.88], [7.11, 0.28, 8.44], [5.09, 2.98, 9.16], [10.37, 6.67, 6.29], [9.22, 1.35, 6.75], [6.66, 8.76, 9.44], [7.3, 2.58, 5.08], [6.68, 8.89, 3.93], [3.91, 0.47, 1.53], [6.38, 4.49, 6.76], [7.5, 0.21, 5.11], [8.05, 3.61, 2.55], [2.54, 10.18, 6.37], [0.05, 7.4, 8.68], [1.86, 3.3, 1.44], [5.35, 7.1, 7.65], [2.24, 9.13, 1.56], [8.81, 3.71, 10.8], [2.55, 3.46, 9.71], [1.17, 6.18, 1.85], [6.39, 0.32, 2.43], [5.65, 7.21, 0.18], [8.61, 7.64, 8.08], [9.69, 1.89, 4.21], [7.07, 9.44, 0.64], [9.18, 9.11, 5.19], [3.87, 4.94, 8.05], [4.95, 6.74, 3.33], [7.54, 6.46, 5.29], [2.09, 7.28, 10.37], [1.0, 0.6, 2.58], [9.75, 7.29, 3.47], [0.46, 3.68, 3.75], [2.65, 7.2, 7.72], [9.01, 1.1, 9.99], [10.88, 2.75, 9.49], [4.72, 1.75, 3.92], [7.73, 2.99, 8.46], [4.16, 8.57, 4.91], [5.44, 2.57, 1.57], [4.6, 9.62, 10.91], [4.96, 10.89, 5.54], [6.69, 9.3, 6.81], [10.41, 2.07, 0.92], [1.69, 9.42, 8.91], [10.12, 4.75, 2.03], [8.83, 9.7, 2.62], [4.48, 5.02, 10.68], [3.08, 4.83, 3.45], [0.17, 9.36, 3.65], [8.9, 6.42, 0.68], [4.95, 9.15, 2.34], [5.64, 1.66, 6.83], [6.64, 4.97, 1.06], [6.93, 5.49, 9.68], [9.59, 5.27, 8.45], [5.68, 4.49, 3.94]], "Si": [[5.93, 5.69, 10.93], [9.81, 2.37, 10.64], [3.99, 6.36, 7.27], [3.97, 4.13, 9.43], [8.55, 1.53, 5.28], [4.32, 5.49, 4.16], [1.66, 7.8, 8.9], [5.15, 8.29, 3.67], [3.58, 10.06, 5.19], [9.96, 6.72, 7.84], [9.79, 8.99, 3.7], [5.94, 8.72, 10.86], [5.03, 1.23, 2.43]], "Ti": [[1.43, 2.09, 9.38], [5.72, 10.91, 7.41], [1.06, 1.76, 1.23], [7.19, 4.68, 5.21], [10.34, 6.62, 1.75]]}}, "density": {"method": "The volume that VASP's r²SCAN+rVV10 gave after the learned potential's quench.", "known_error": "It was 4% from the measured density (root mean square) in 45 oxide glasses and dense films.", "g_per_cm3": 2.93}, "thermal_conductivity": {"method": "Calculated by the harmonic theory of Allen and Feldman, in r²SCAN+rVV10 without spin, by our plane-wave PAW DFT code. That relaxed the cell's atoms again at its volume, to 0.003 eV/Å, and found its force constants by perturbation theory, at 500 eV and Γ. They were interpolated to 4×4×4 wavevectors, with the long-ranged forces of the Born charges. A mode's diffusivity sums its couplings to the others by the heat flux, and we gave that sum's delta function a Gaussian's standard deviation of 1.4 meV, which is four spacings of the lower half of the modes. The modes have Bose–Einstein statistics, and the structure is frozen at every temperature. Anharmonicity, the long free paths of sound waves, any electrons' heat and a film's interfaces are left out.", "known_error": "It usually reads low, and it failed its check on films. For about 55 bulk oxide glasses at room temperature, it gave a median 0.8 of the measured value, and 0.65 to 1.1 for eight in ten. About a quarter of those were measured as diffusivities, which we multiplied by our own heat capacities. For 19 oxide and nitride films the median was 0.8 too, but that range was 0.5 to 1.6, and it predicted the changes between one laboratory's films no better than assuming none. In–Zn and In–Ga–Zn oxides read 0.45 to 0.75, and no oxide of Hf or Zr could be checked. Other temperatures are nearly unchecked, and the cold values can be much lower still, as Si₃N₄'s was at 100 K.", "at_300_k_w_per_m_k": 0.898, "along_x_y_and_z_at_300_k_w_per_m_k": [0.919, 0.9, 0.876], "by_temperature_w_per_m_k": {"100 K": 0.431, "150 K": 0.613, "200 K": 0.741, "250 K": 0.832, "300 K": 0.898, "400 K": 0.986, "500 K": 1.04, "600 K": 1.07}}, "dielectric_response": {"method": "Perturbation theory in r²SCAN+rVV10 by our DFT code, on a shifted 2×2×2 mesh, with the ions' part from the harmonic modes at Γ. One soft mode can dominate that part in a cell.", "known_error": "These weren't themselves checked against measurements. In 356 oxide cells both constants were a median 2% above those of a method in VASP, whose static constant erred by about 25% against measured oxides. That one was 1.6 to 1.8 times too high for five of nine films with much La or Zr, and only 0.4 to 0.6 of the four highest measured constants, those of Nb₂O₅, SrTa₂O₆, LaLuO₃ and a bismuth borate.", "electronic_dielectric_constant": 2.64, "static_dielectric_constant": 6.89, "mean_born_charges_e": {"Al": 2.75, "Ba": 2.62, "O": -1.78, "Si": 3.22, "Ti": 3.61}}, "run_times": ["r²SCAN+rVV10 relaxation, perturbation theory with a field and Allen–Feldman sums in our DFT code (100 atoms): 430 s on 16 vCPUs (AMD EPYC)."]}